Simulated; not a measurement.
{"formula": "CsLuTe2", "space_group": "P6_3/mmc", "property": "band gap", "method": {"name": "HSE06, without phonons or spin–orbit coupling, but for the values that name the coupling", "program": "dft", "known_error": "In our tests on 150 semiconductors to which it gave 1 to 4 eV, HSE06 missed the measured gap by 0.3 eV on average, and was up to about 1 eV too narrow in ionic ones."}, "notes": ["The change that spin–orbit coupling makes to the gap is from HSE06 made self-consistent with it.", "In our tests on 16 gaps under 4 eV, HSE06 with the coupling was 0.2 eV narrower than measured on average, and it can be 1 eV narrower in an ionic crystal."], "values": {"band_gap_eV": 1.98, "gap_type": "indirect", "valence_top_at": "Γ", "conduction_bottom_at": "M", "least_direct_gap_eV": 2.68, "least_direct_gap_at": "Γ", "band_gap_with_spin_orbit_eV": 1.64, "least_direct_gap_with_spin_orbit_eV": 2.34}, "structure": {"cell": {"a": 4.42, "c": 17.657}, "sites": [["Cs", "2c", "1/3", "2/3", 0.25], ["Lu", "2a", 0, 0, 0], ["Te", "4f", "1/3", "2/3", 0.5942]], "relaxed_in": "r²SCAN+rVV10", "starting_structure": "a calculated one from the Alexandria database"}, "ground_state": {"method": "r²SCAN+rVV10", "program": "dft", "energy_above_hull_meV_per_atom": 0, "band_gap_eV": 1.58, "band_gap_with_spin_orbit_eV": 1.28, "magnetic_order": "none"}, "run_times": {"this_property": ["HSE06 single point with band energies (8 atoms, 50 k-points, bands at 2 k-points): 35 s on 16 vCPUs (Intel Xeon).", "HSE06 single point (8 atoms, 16 k-points): 7 s on 16 vCPUs (Intel Xeon).", "HSE06+SOC single point (8 atoms, 16 k-points): 54 s on 16 vCPUs (Intel Xeon).", "Together these used 26 vCPU-minutes."]}}